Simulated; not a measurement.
{"formula": "MnSO4", "space_group": "C2/c", "property": "refractive index and optical absorption", "method": {"name": "r²SCAN+U by independent particles, moved to HSE06's gap, without excitons, local fields, phonons or spin–orbit coupling", "program": "dft", "known_error": "We have no test on magnets, and in our tests on 54 other crystals with direct gaps over 1.2 eV, it missed the refractive index measured below the gap by 3% on average."}, "notes": ["In a magnet one shift for all transitions is crude, and those within an ion's own shell, which colour many such crystals, are missing.", "The onsets share the error of HSE06's gap. We have no test on such salts of divalent manganese, and in our tests on ten ionic halides without moments, to which it gave 4 to 6 eV, HSE06 was 1.1 to 2.6 eV narrower than the measured band gap.", "The remaining notes are on the crystal's structure and ground state.", "In our tests on oxides of divalent Mn or Ni, the gap in r²SCAN with a U was mostly too narrow, by up to 1.8 eV.", "r²SCAN+U can choose the wrong magnetic order, or give one to a crystal that really has none."], "values": {"refractive_index_at_long_wavelengths": 1.63, "electronic_permittivity": 2.65, "refractive_index_at_589_nm": 1.64, "refractive_index_at_589_nm_by_polarisation": {"along b": 1.61, "at 46° from a": 1.63, "at 39° from c": 1.68}, "birefringence_at_long_wavelengths": 0.062, "birefringence_at_589_nm": 0.065, "abbe_number": 64, "onset_of_direct_absorption_at_1_per_μm_eV": 5.71, "onset_above_band_gap_eV": 0.61, "onset_of_direct_absorption_at_10_per_μm_eV": 7.19, "direct_absorption_at_589_nm_per_μm": 0, "efficiency_of_an_ideal_solar_cell_0.5_μm_thick_by_direct_absorption_percent": 0.0}, "structure": {"cell": {"a": 7.955, "b": 5.357, "c": 7.566, "beta": 97.1}, "sites": [["Mn", "4c", 0.25, 0.25, 0], ["S", "4e", 0, 0.1165, 0.25], ["O", "8f", 0.0083, 0.2719, 0.09], ["O", "8f", 0.1559, 0.0396, 0.7732]], "relaxed_in": "r²SCAN+U (U = 1.7 eV on Mn)", "starting_structure": "a calculated one from the Open Quantum Materials Database"}, "ground_state": {"method": "r²SCAN+U", "program": "dft", "energy_above_hull_meV_per_atom": 85, "magnetic_order": "antiferromagnetic"}, "notes_on_the_results": {"notes": ["Every transition is moved up by 1.09 eV, which makes the least direct gap 5.12 eV, as in HSE06. That is also its band gap, to within 0.02 eV.", "The transition across r²SCAN+U's least direct gap is forbidden or nearly so: its Kane energy 2|p|²/m is under 0.01 eV. The first transition at that point whose mean Kane energy is 1 eV or more lies 2.93 eV higher.", "Direct absorption that is under 1 per μm, but can still matter in a thick piece, begins at the least direct gap of 5.12 eV.", "The polarisations' onsets lie close together: their spread, from where one reaches 1 per μm to where all do, is 0.06 eV.", "Up to 12 eV, the mean ε₂, smoothed by 0.1 eV, has peaks of 0.27 at 6.0 eV, 0.88 at 7.6 eV and 3.0 at 10.6 eV.", "The remaining notes are on the crystal's structure and ground state.", "The crystal lies 85 meV per atom above another structure of this formula, a measured one (COD 1538523) in space group Cmcm."]}, "run_times": {"this_property": ["HSE06 single point with band energies (24 atoms, 18 k-points, bands at 6 k-points, spin-polarised): 52 s on 16 vCPUs (Intel Xeon).", "r²SCAN+U single point with independent-particle optics (24 atoms, 128 k-points, 180 bands, k·p interpolation between the k-points, spin-polarised): 95 s on 16 vCPUs (Intel Xeon).", "r²SCAN+U single point with independent-particle optics (24 atoms, 128 k-points, 1 k-point for the optics, 61 empty bands, spin-polarised): 58 s on 16 vCPUs (Intel Xeon).", "Together these used 55 vCPU-minutes."]}}